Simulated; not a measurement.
{"series": "The ions of Fe(CO)ₙ(PF3), in the gas", "what_changes": "the number of CO ligands, n", "about": "These values are gathered from the members' own records, and the series may have further members that aren't given here. A pair of members is compared in the methods that have both. The methods disagree on it if two put it in opposite orders, each by more than any stated margin, and it's otherwise too close to tell if one is within that margin. Signs are counted likewise. A percentage is null where the mean size is within the margin. Agreement between methods doesn't show that they're right.", "quantities": [{"quantity": "the vertical ionisation energy, in eV", "methods_and_checks": ["Single points in PySCF, in a triple-zeta basis with diffuse functions (quadruple zeta for CCSD(T)), on ωB97X-D3(BJ) structures, with a shared spin–orbit shift and, unless the value is vertical, zero-point energy. A member may never have been made. The check that follows covers only the members that are marked as within it. On 24 measured vertical ionisation energies of transition metals' compounds (d⁰ and d¹⁰ halides and oxides, metallocenes and two carbonyls), ωB97M-V is off by a mean of 0.22 eV (2.3%), which passes the limit of 5% that was set beforehand, as do its trends."], "members": [{"member": "Fe(PF3)", "note": "The methods disagree on the form of Fe(PF3): another is lower in ωB97M-V, by up to 0.23 eV. The methods disagree on the spin of Fe(PF3): the triplet is lower in ωB97M-V, by up to 0.07 eV. The relaxed Fe(PF3) is taken as the quintet in every method.", "ωB97M-V": 6.41, "PBE0-D3(BJ)": 6.71, "r²SCAN-D4": 6.96, "B2GP-PLYP-D3(BJ)": 6.66, "CCSD(T)": 6.72}, {"member": "Fe(CO)3(PF3)", "note": "The methods disagree on the spin of Fe(CO)3(PF3): the singlet is lower in B2GP-PLYP-D3(BJ), by up to 0.17 eV. The relaxed Fe(CO)3(PF3) is taken as the triplet in every method. ωB97M-V lies 0.31 eV outside the other functionals' range for this value, so the main value is unsure. In smaller compounds of transition metals where it did so, CCSD(T) usually lay towards the others. Its own record has more doubts.", "ωB97M-V": 8.05, "PBE0-D3(BJ)": 8.36, "r²SCAN-D4": 8.55, "B2GP-PLYP-D3(BJ)": 8.76}, {"member": "Fe(CO)4(PF3)", "note": "The double hybrid lies 1.27 eV outside the other functionals' range for this value. Either side may be wrong, as where one determinant describes a species badly.", "ωB97M-V": 8.34, "PBE0-D3(BJ)": 8.52, "r²SCAN-D4": 8.73, "B2GP-PLYP-D3(BJ)": 10.0}], "agreement": {"margin": 0.05, "all methods": {"on_each_member's_sign": {"agree": 3, "disagree": 0}, "on_each_pair's_order": {"agree": 3, "disagree": 0}}, "PBE0-D3(BJ) against ωB97M-V": {"on_each_member's_sign": {"agree": 3, "disagree": 0}, "on_each_pair's_order": {"agree": 3, "disagree": 0}, "mean_difference": 0.263, "mean_absolute_difference_as_percent_of_the_mean_size": 3.5, "mean_absolute_difference_in_changes_between_members_as_percent_of_their_mean_size": 6.7}, "r²SCAN-D4 against ωB97M-V": {"on_each_member's_sign": {"agree": 3, "disagree": 0}, "on_each_pair's_order": {"agree": 3, "disagree": 0}, "mean_difference": 0.48, "mean_absolute_difference_as_percent_of_the_mean_size": 6.3, "mean_absolute_difference_in_changes_between_members_as_percent_of_their_mean_size": 8.3}, "B2GP-PLYP-D3(BJ) against ωB97M-V": {"on_each_member's_sign": {"agree": 3, "disagree": 0}, "on_each_pair's_order": {"agree": 3, "disagree": 0}, "mean_difference": 0.873, "mean_absolute_difference_as_percent_of_the_mean_size": 11.5, "mean_absolute_difference_in_changes_between_members_as_percent_of_their_mean_size": 73.1}}}, {"quantity": "the adiabatic ionisation energy, in eV", "methods_and_checks": ["Single points in PySCF, in a triple-zeta basis with diffuse functions (quadruple zeta for CCSD(T)), on ωB97X-D3(BJ) structures, with a shared spin–orbit shift and, unless the value is vertical, zero-point energy. A member may never have been made. Each ion has the lowest form that any start reached. Other isomers weren't searched for, and may lie lower. The check that follows covers only the members that are marked as within it. On 23 measured adiabatic ionisation energies of transition metals' compounds (small oxides, carbonyls, Cp compounds and three monofluorides), ωB97M-V is off by a mean of 0.22 eV (2.9%), which passes the limit of 5% that was set beforehand, as do its trends."], "members": [{"member": "Fe(PF3)", "note": "The methods disagree on the form of Fe(PF3): another is lower in ωB97M-V, by up to 0.23 eV. The methods disagree on the spin of Fe(PF3): the triplet is lower in ωB97M-V, by up to 0.07 eV. The relaxed Fe(PF3) is taken as the quintet in every method.", "PBE0-D3(BJ)": 6.58, "r²SCAN-D4": 6.86, "B2GP-PLYP-D3(BJ)": 6.52, "CCSD(T)": 6.58}, {"member": "Fe(CO)3(PF3)", "note": "The methods disagree on the spin of Fe(CO)3(PF3): the singlet is lower in B2GP-PLYP-D3(BJ), by up to 0.17 eV. The relaxed Fe(CO)3(PF3) is taken as the triplet in every method. The methods disagree on the spin of Fe(CO)3(PF3)⁺: the quartet is lower in ωB97M-V, by up to 0.05 eV. The relaxed Fe(CO)3(PF3)⁺ is taken as the doublet in every method. Its own record has more doubts.", "ωB97M-V": 7.12, "PBE0-D3(BJ)": 7.37, "r²SCAN-D4": 7.73, "B2GP-PLYP-D3(BJ)": 7.84}, {"member": "Fe(CO)4(PF3)", "note": "The double hybrid lies 1.42 eV outside the other functionals' range for this value. Either side may be wrong, as where one determinant describes a species badly.", "ωB97M-V": 7.39, "PBE0-D3(BJ)": 7.68, "r²SCAN-D4": 8.09, "B2GP-PLYP-D3(BJ)": 9.5}]}, {"quantity": "the adiabatic electron affinity, in eV", "methods_and_checks": ["Single points in PySCF, in a triple-zeta basis with diffuse functions (quadruple zeta for CCSD(T)), on ωB97X-D3(BJ) structures, with a shared spin–orbit shift and, unless the value is vertical, zero-point energy. A member may never have been made. Each ion has the lowest form that any start reached. Other isomers weren't searched for, and may lie lower. The check that follows covers only the members that are marked as within it. On 36 measured adiabatic electron affinities of transition metals' compounds (mostly oxides and carbonyls, with only two halides), ωB97M-V is off by a mean of 0.20 eV (9.8%), which passes the limit of 12% that was set beforehand, as do its trends."], "members": [{"member": "Fe(PF3)", "note": "The methods disagree on the form of Fe(PF3): another is lower in ωB97M-V, by up to 0.23 eV. The methods disagree on the spin of Fe(PF3): the triplet is lower in ωB97M-V, by up to 0.07 eV. The relaxed Fe(PF3) is taken as the quintet in every method. Its own record has more doubts.", "PBE0-D3(BJ)": 0.92, "r²SCAN-D4": 1.02, "B2GP-PLYP-D3(BJ)": 0.86, "CCSD(T)": 1.39}, {"member": "Fe(CO)3(PF3)", "note": "The methods disagree on the spin of Fe(CO)3(PF3): the singlet is lower in B2GP-PLYP-D3(BJ), by up to 0.17 eV. The relaxed Fe(CO)3(PF3) is taken as the triplet in every method. In the reference determinant of B2GP-PLYP-D3(BJ), Fe(CO)3(PF3) is a mixture of spins (⟨S²⟩ is 2.34, against 2.00 for a pure triplet), which makes B2GP-PLYP-D3(BJ) less sure. Its own record has more doubts.", "ωB97M-V": 2.2, "PBE0-D3(BJ)": 2.37, "r²SCAN-D4": 2.72, "B2GP-PLYP-D3(BJ)": 2.32}, {"member": "Fe(CO)4(PF3)", "note": "In ωB97M-V the form found of Fe(CO)4(PF3)⁻ lies 0.06 eV above Fe(CO)3(PF3)⁻ and CO, so it's at best metastable, and a loose complex of those would be lower. The methods disagree on the form of Fe(CO)4(PF3)⁻: another is lower in ωB97M-V, by up to 0.15 eV. The double hybrid lies 1.22 eV outside the other functionals' range for this value. Either side may be wrong, as where one determinant describes a species badly. Its own record has more doubts.", "ωB97M-V": 0.76, "PBE0-D3(BJ)": 0.96, "r²SCAN-D4": 1.15, "B2GP-PLYP-D3(BJ)": -0.46}]}, {"quantity": "the peak of the total cross section for ionisation by electrons, in Å²", "methods_and_checks": ["The binary-encounter-Bethe (BEB) model, on PySCF's Hartree–Fock orbitals with its threshold moved to DFT's ionisation energy, or on G₀W₀'s levels from ωB97X-D3(BJ). Both have core potentials beyond Ne. On 1 measured peak cross section of a transition metal's compound, BEB on Hartree–Fock's levels is off by 0.30 Å² (2.0%), but that is too few to judge."], "members": [{"member": "Fe(PF3)", "note": "The methods disagree on the spin of Fe(PF3): the triplet is lower in ωB97M-V, by up to 0.07 eV. The relaxed Fe(PF3) is taken as the quintet in every method. The methods disagree on the form of Fe(PF3): another is lower in ωB97M-V, by up to 0.23 eV.", "BEB on Hartree–Fock's levels": 8.93, "BEB on G₀W₀'s levels": 10.8}, {"member": "Fe(CO)3(PF3)", "note": "The methods disagree on the spin of Fe(CO)3(PF3): the singlet is lower in B2GP-PLYP-D3(BJ), by up to 0.17 eV. The relaxed Fe(CO)3(PF3) is taken as the triplet in every method. In the reference determinant of B2GP-PLYP-D3(BJ), Fe(CO)3(PF3) is a mixture of spins (⟨S²⟩ is 2.34, against 2.00 for a pure triplet), which makes B2GP-PLYP-D3(BJ) less sure.", "BEB on Hartree–Fock's levels": 15.3, "BEB on G₀W₀'s levels": 18.8}, {"member": "Fe(CO)4(PF3)", "BEB on Hartree–Fock's levels": 17.3, "BEB on G₀W₀'s levels": 21.1}], "agreement": {"BEB on G₀W₀'s levels against BEB on Hartree–Fock's levels": {"on_each_member's_sign": {"agree": 3, "disagree": 0}, "on_each_pair's_order": {"agree": 3, "disagree": 0}, "mean_difference": 3.06, "mean_absolute_difference_as_percent_of_the_mean_size": 22.1, "mean_absolute_difference_in_changes_between_members_as_percent_of_their_mean_size": 23.1}}}, {"quantity": "the mean static electronic polarisability, in Å³", "methods_and_checks": ["ωB97M-V without its VV10 term, in PySCF, with all electrons in x2c-TZVPPall and diffuse functions. The polarisability is the electronic part alone, from the dipole in small static fields. The check that follows covers only the members that are marked as within it. On 16 measured polarisabilities (of hydrides, halides, three metallocenes and OsO4), ωB97M-V is off by a mean of 0.31 Å³ (3.6%), which passes the limit of 6% that was set beforehand, as do its trends."], "members": [{"member": "Fe(PF3)", "note": "The methods disagree on the spin of Fe(PF3): the triplet is lower in ωB97M-V, by up to 0.07 eV. The relaxed Fe(PF3) is taken as the quintet in every method. The methods disagree on the form of Fe(PF3): another is lower in ωB97M-V, by up to 0.23 eV.", "ωB97M-V": 13.3}, {"member": "Fe(CO)3(PF3)", "note": "The methods disagree on the spin of Fe(CO)3(PF3): the singlet is lower in B2GP-PLYP-D3(BJ), by up to 0.17 eV. The relaxed Fe(CO)3(PF3) is taken as the triplet in every method. In the reference determinant of B2GP-PLYP-D3(BJ), Fe(CO)3(PF3) is a mixture of spins (⟨S²⟩ is 2.34, against 2.00 for a pure triplet), which makes B2GP-PLYP-D3(BJ) less sure.", "ωB97M-V": 15.4}, {"member": "Fe(CO)4(PF3)", "ωB97M-V": 16.4}]}]}